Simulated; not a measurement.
{"formula": "Zr5Ni2Ir", "space_group": "I4/mcm", "property": "Mössbauer parameters", "of": {"nucleus": "193Ir"}, "method": {"name": "r²SCAN", "program": "dft", "known_error": "These runs use's own PAW data, which differ from the ground state's."}, "notes": ["Spin–orbit coupling is left out, which can move the gradients at and beside Ir. In our tests it moved some heavy elements' by next to nothing, and Bi's in Bi₂Se₃ by over half."], "structure": {"cell": {"a": 6.542, "c": 13.947}, "sites": [["Zr", "4c", 0, 0, 0], ["Zr", "16l", 0.1707, 0.6707, 0.1496], ["Ni", "8h", 0.372, 0.872, 0], ["Ir", "4a", 0, 0, 0.25]], "relaxed_in": "r²SCAN", "starting_structure": "a calculated one from the Alexandria database"}, "values": {"sites": {"Ir": {"isomer_shift_mm_per_s": 2.66, "quadrupole_splitting_mm_per_s": -1.17, "Vzz_1e21_V_per_m2": -7.58, "asymmetry": 0, "Vzz_axis": "along c"}}}, "ground_state": {"method": "r²SCAN", "program": "dft", "energy_above_hull_meV_per_atom": 33, "magnetic_order": "none"}, "notes_on_the_results": {"notes": ["The parameters are for atoms at rest. Velocities are for the γ ray of 73 keV. The splitting has the sign of eQVzz, for the ground level's tabulated quadrupole moment Q of +751 mb (Stone, IAEA, INDC(NDS)-0833, 2021).", "By Löwdin's projections in the DFT code, Ir's d orbitals hold 7.94 electrons, and dxy + dx²−y² − (dxz + dyz)/2 − dz² is 0.00, with z along the axis of Vzz. These counts move charge from anions to cations, so they compare only between sites with like neighbours, and to about 0.03 electron. A positive imbalance makes Vzz more positive, but uneven p orbitals, which aren't counted, often outweigh it.", "The isomer shift is against Ir metal, from the density at the nucleus by a straight line that is fitted to the measured shifts of 7 sites. So few sites make the known error itself unsure, and five of them are complex ions, which we calculated in salts of our own choice."]}, "run_times": {"this_property": ["r²SCAN single point with electric field gradients (16 atoms, 600 k-points): 31 s on 4 vCPUs (AMD EPYC).", "r²SCAN single point with electric field gradients on a coarser k-mesh as a check (16 atoms, 288 k-points): 62 s on 4 vCPUs (Intel Xeon).", "r²SCAN single point (16 atoms, 288 k-points): 33 s on 4 vCPUs (AMD EPYC).", "Together these used 8.4 vCPU-minutes."]}}